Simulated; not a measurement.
{"formula": "Cu6As4S9", "space_group": "P1", "property": "point defect", "of": {"defect": "Ge on As's site", "site": ["As", "1a", 0.2558, 0.7536, 0.999]}, "method": {"name": "r²SCAN supercell at one k-point, searched from several starting structures in PBEsol, corrected for its size, and set against HSE06's band edges", "program": "VASP 6.6.1, with our DFT code for the band edges and the permittivity, and pydefect 0.10.1 for the correction"}, "notes": ["Only the nearest neighbours are listed, so longer bonds may be left out.", "The remaining notes are on the crystal's structure and ground state.", "r²SCAN puts Cu's and Ag's filled d levels too high, so such a compound's gap is typically 0.6 to 1.1 eV too narrow, and can close."], "caution": "Some of these results are doubtful; see the notes after them.", "values": {"host_band_gap_eV": 1.11, "stable_charges": [0, -1], "transition_levels": [{"charges": "0/-1", "above_valence_band_eV": 0.04, "below_conduction_band_eV": 1.07, "kind": "shallow acceptor"}], "formation_energy_with_fermi_level_at_valence_band_top_eV": {"0": 0.74, "-1": 0.78}, "formation_energy_with_fermi_level_in_mid_gap_eV": 0.22, "growth_for_these_energies": {"favours_the_defect": "most", "chemical_potentials_from_elements_at_0_K_eV": {"Ge": -0.74, "As": 0.0}, "in_equilibrium_with": ["the phases into which the crystal would decompose, in its place", "elemental As", "solid Cu₉As₄S₁₂ (structure by analogy)", "solid Cu₃GeS₄ from Alexandria"]}}, "structure": {"cell": {"a": 9.078, "b": 9.07, "c": 9.829, "alpha": 90.11, "beta": 107.75, "gamma": 109.44}, "sites": [["Cu", "1a", 0, 0, 0], ["Cu", "1a", 0.0441, 0.3502, 0.8063], ["Cu", "1a", 0.1327, 0.0503, 0.3971], ["Cu", "1a", 0.3369, 0.4508, 0.5994], ["Cu", "1a", 0.378, 0.7764, 0.4043], ["Cu", "1a", 0.4468, 0.143, 0.1904], ["Cu", "1a", 0.4979, 0.4978, 0.9969], ["Cu", "1a", 0.5759, 0.1692, 0.6014], ["Cu", "1a", 0.647, 0.5259, 0.3848], ["Cu", "1a", 0.6911, 0.9051, 0.1918], ["Cu", "1a", 0.8043, 0.5962, 0.8066], ["Cu", "1a", 0.8518, 0.9369, 0.6099], ["As", "1a", 0.091, 0.6983, 0.6134], ["As", "1a", 0.1764, 0.3894, 0.2177], ["As", "1a", 0.2558, 0.7536, 0.999], ["As", "1a", 0.2811, 0.0657, 0.7817], ["As", "1a", 0.5095, 0.8319, 0.7843], ["As", "1a", 0.756, 0.2549, 1.0007], ["As", "1a", 0.8713, 0.2854, 0.3738], ["As", "1a", 0.9286, 0.6106, 0.2052], ["S", "1a", 0.054, 0.1022, 0.8004], ["S", "1a", 0.0816, 0.4387, 0.5982], ["S", "1a", 0.1313, 0.7963, 0.3941], ["S", "1a", 0.2015, 0.1509, 0.2019], ["S", "1a", 0.2493, 0.4914, 1.0094], ["S", "1a", 0.3359, 0.1976, 0.6002], ["S", "1a", 0.4014, 0.5328, 0.3963], ["S", "1a", 0.4363, 0.8856, 0.2058], ["S", "1a", 0.4889, 0.2433, 0.9887], ["S", "1a", 0.549, 0.5988, 0.7955], ["S", "1a", 0.5932, 0.9258, 0.5995], ["S", "1a", 0.6343, 0.2735, 0.4048], ["S", "1a", 0.6999, 0.6543, 0.1972], ["S", "1a", 0.7409, 0.9893, 0.9866], ["S", "1a", 0.7831, 0.3352, 0.7942], ["S", "1a", 0.8367, 0.6815, 0.5946], ["S", "1a", 0.8799, 0.0429, 0.4027], ["S", "1a", 0.9964, 0.7473, 0.0107]], "relaxed_in": "r²SCAN", "starting_structure": "a measured one from the Crystallography Open Database"}, "ground_state": {"method": "r²SCAN", "program": "our DFT code", "energy_above_hull_meV_per_atom": 32, "magnetic_order": "none"}, "notes_on_the_results": {"notes": ["Charges from +1 to −1 were calculated, in a supercell of 76 atoms whose images lie 10.5 Å apart. There, at one mean-value k-point, away from Γ, VASP relaxed ten defect structures with PBEsol, and then, with r²SCAN, the best at each charge that the defect held. A relaxation stops, often at its first step in the second functional, once it is predicted to gain under 4 meV more in the first or 8 meV in the second, and that gain is counted. One that runs out of steps may have up to 50 meV left. The size correction (after Kumagai and Oba) uses a static permittivity of 13.0 to 15.3 by axis, from our DFT code's perturbation theory with r²SCAN. That functional gives this crystal a direct gap of only 0.52 eV, so the permittivity is a rough one, from a coarse k-mesh that avoids the points of high symmetry. Of three sites it is on the one that is lowest at a charge of −1, by 0.21 and 0.27 eV in PBEsol. Its other charges were started only there, and on another site its levels may differ. Of the eight sites that As has, only three were calculated.", "Aligned by the mean electrostatic potential, HSE06's valence-band top lies 0.54 eV below r²SCAN's, and its conduction-band bottom 0.07 eV above r²SCAN's, whose gap is 0.50 eV with the supercell's settings. Unless it is said below, a deep level stays put while those edges move, so its depth changes by that edge's shift.", "The level (0/−1) is shallow: no deeper state of its hole was found by a search that began in PBEsol, and a hydrogen-like model with a calculated band mass of 0.54 free-electron masses binds it by roughly 0.036 eV.", "At a charge of −1, it has 3 S at 2.29 to 2.44 Å, where As had 3 S at 2.21 to 2.37 Å.", "These energies put the crystal 32 meV per atom above its competing phases of other formulas, so it is taken as level with them, which narrows the chemical potentials' range or fixes them.", "With the Fermi level less than 0.33 eV below the conduction-band bottom its energy is below zero, so it would form until it had pushed the Fermi level back."], "on_the_method": {"known_error": "Twenty donors' levels were 0.15 eV from measured ones on average, but the seven deeper than 0.1 eV were 0.4 off and the worst 1.4; formation energies were 0.5 eV off for Schottky and Frenkel pairs, nearly all in halides, and a like calculation of neutral oxygen vacancies was 0.8 eV off."}}, "run_times": {"this_property": ["Our DFT code, r²SCAN single point (38 atoms, 18 k-points): 11 s on 16 vCPUs (AMD EPYC).", "Our DFT code, HSE06 single point with band energies (38 atoms, 12 k-points, bands at 3 k-points): 6.2 min on 32 vCPUs (AMD EPYC).", "Our DFT code, r²SCAN single point with band energies (38 atoms, 36 k-points, bands at 4 k-points): 49 s on 16 vCPUs (AMD EPYC).", "Our DFT code, r²SCAN DFPT permittivity and Born charges with their ground state (38 atoms, 12 k-points): 25 min on 16 vCPUs (AMD EPYC).", "Our DFT code, r²SCAN DFPT Γ-point phonons with their ground state (38 atoms, 12 k-points): 8.3 min on 16 vCPUs (AMD EPYC).", "pydefect, finite-size charge corrections, 9 runs: 2 to 3 s each on 4 vCPUs (AMD EPYC), summing to 21 s.", "Its runs, timed or not, include those on the perfect crystal, and any on an element, but not those behind its hull of competing phases."]}}